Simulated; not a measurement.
{"formula": "Be2SnGeAs4", "space_group": "I-4", "property": "point defect", "of": {"defect": "Al on Sn's site"}, "method": {"name": "HSE06 supercell at one k-point, with the atoms held where r²SCAN left them after a search in PBEsol, and corrected for its size", "program": "VASP 6.6.1, with our DFT code for the band gap and the permittivities, and pydefect 0.10.1 for the correction", "known_error": "Only two deep acceptors' levels were checked, which were 0.06 and 0.13 eV deeper than measured."}, "notes": ["Charges from +1 to −1 were calculated, in a supercell of 48 atoms whose images lie 10.3 Å apart. There, at one mean-value k-point, away from Γ, VASP relaxed six defect structures with PBEsol, and then, with r²SCAN, the best at each charge that the defect held. A relaxation stops, often at its first step in the second functional, once it is predicted to gain under 4 meV more in the first or 8 meV in the second, and that gain is counted. One that runs out of steps may have up to 50 meV left. The size correction (after Kumagai and Oba) uses a static permittivity of 12.8 to 12.9 by axis.", "Only the nearest neighbours are listed, so longer bonds may be left out.", "A shallow level's depth isn't the hybrid's own, since the model takes its mass and permittivity from the study in r²SCAN.", "The remaining notes are on the crystal's structure and ground state.", "With spin–orbit coupling a gap in r²SCAN is usually too narrow, so it needn't be nearer the real one than the gap without."], "caution": "Some of these results are doubtful; see the notes after them.", "values": {"host_band_gap_eV": 1.3, "stable_charges": [0, -1], "transition_levels": [{"charges": "0/-1", "above_valence_band_eV": 0.03, "below_conduction_band_eV": 1.28, "kind": "shallow acceptor"}]}, "structure": {"cell": {"a": 5.509, "c": 11.079}, "sites": [["Be", "2a", 0, 0, 0], ["Be", "2c", 0, 0.5, 0.25], ["Sn", "2b", 0, 0, 0.5], ["Ge", "2d", 0, 0.5, 0.75], ["As", "8g", 0.21, 0.2363, 0.1298]], "relaxed_in": "r²SCAN", "starting_structure": "a calculated one from the Open Quantum Materials Database"}, "ground_state": {"method": "r²SCAN", "program": "our DFT code", "energy_above_hull_meV_per_atom": 11, "magnetic_order": "none"}, "notes_on_the_results": {"notes": ["VASP then ran HSE06 on two of the defect's structures and on the perfect cell, with the atoms held. Those are the states that were stable in r²SCAN or might become so, and the hybrid hasn't tested any other charge. The valence-band top is the perfect cell's highest level, moved by r²SCAN's step from its k-point to the true top, and the gap of 1.3 eV is HSE06's by our DFT code. These values leave out spin–orbit coupling, which narrows the ground state's gap by 0.10 eV.", "As the Fermi level rises through the gap, the defect's charge goes from 0 to −1. (0/−1) is shallow: no deeper state of its hole was found, and a hydrogen-like model with a calculated band mass of 0.36 free-electron masses binds it by roughly 0.029 eV. No positive state was found to be stable in the gap.", "Counting from the valence-band top, the study from r²SCAN's energies, in the same gap, has (0/−1) shallow, about 0.029 eV from the valence-band top by a hydrogen-like model.", "At a charge of −1, it has 4 As at 2.45 Å, where Sn had 4 As at 2.59 Å.", "In HSE06 some of the charge is in a band at a charge of 0, so that state is left out.", "These further numbers aren't settled. A state at a charge of 0 isn't counted, since some of the charge is in a band. If it is counted, then by HSE06's own states, at 0 and −1, (0/−1) lies 0.22 eV inside the valence band. The energy of so spread a hole depends on the cell. At its one k-point, the perfect crystal's highest filled level lies 0.58 eV below the valence-band top, and the hole gains up to 0.13 eV by exchange with itself.", "The remaining notes are on the crystal's structure and ground state.", "At its size, the gap in r²SCAN is typically 20 to 40% too narrow, by our tests, and can be under half the real one."]}, "run_times": {"this_property": ["Our DFT code, r²SCAN single point (8 atoms, 4×4×4 k-mesh): 7 s on 4 vCPUs (AMD EPYC).", "Our DFT code, HSE06 single point with band energies (8 atoms, 5×5×5 k-mesh, bands at 2 k-points): 60 s on 16 vCPUs (AMD EPYC).", "Our DFT code, r²SCAN single point with band energies (8 atoms, 128 k-points, bands at 4 k-points): 23 s on 4 vCPUs (Intel Xeon).", "Our DFT code, r²SCAN DFPT Γ-point phonons, permittivity and Born charges with their ground state (8 atoms, 128 k-points, 432-point k-mesh for the density and further k-points of its own for the field's response): 59 s on 16 vCPUs (AMD EPYC).", "pydefect, finite-size charge corrections, 6 runs: 2 to 3 s each on 4 vCPUs, summing to 15 s.", "Its runs, timed or not, include those on the perfect crystal, and the semilocal search for the defect's structures."]}}